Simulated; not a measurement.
{"formula": "Au4Ga3Sn", "space_group": "Pmm2", "property": "optical response and colour of a metal", "method": {"name": "r²SCAN", "program": "our DFT code", "known_error": "In our tests on 21 metals, its reflectance near 633 nm missed the measured one by 4 percentage points in the median, but by 19 to 28 in copper, TiN and AuAl₂, and in an earlier test by 38 in VN."}, "notes": ["The spectrum is that of independent particles, without local fields or spin–orbit coupling. The free electrons' damping isn't calculated, but taken as 0.1 eV. The transitions between bands are smeared by 0.1 eV, and their lifetimes, which would smooth peaks and dips, are left out.", "A reflectance is a flat surface's at normal incidence, and the colour is that of its mirror reflection in daylight. They and ε are means over polarisations. The film is free-standing and has that mean ε, and the sunlight is AM1.5G. The sphere is far smaller than the wavelength, and a value for a range is a mean over photon energy.", "r²SCAN puts the filled d bands of Au too high, so any transitions from them begin too low, in a true metal by some tenths of an eV.", "The lowest plasmon is taken as the first energy at which ε₁ rises through zero with an ε₂ under 2, or under 5 if that zero is sharp. The strongest peak of energy loss can lie far higher. Over 8 eV ε₁ often grazes zero, so the plasmon can be many eV wide, and another zero could have counted. Its energy hasn't been tested against measurement."], "caution": "The crystal's structure or ground state is in some doubt; see the notes after the results.", "values": {"unscreened_plasma_energy_of_free_electrons_eV": 6.59, "least_unscreened_plasma_energy_over_polarisations_eV": 5.24, "polarisation_of_plasmon_and_onset": "along b", "lowest_plasmon_eV": 12.32, "interband_onset_eV": null, "reflectance_percent": {"450 nm": 78, "550 nm": 78, "633 nm": 78, "650 nm": 78}, "permittivity_at_633_nm": {"ε1": -26, "ε2": 25}, "interband_ε2": {"0.5 eV": 120, "0.75 eV": 83, "1 eV": 63, "1.25 eV": 54, "1.5 eV": 38, "2 eV": 24, "3 eV": 8.4, "5 eV": 4.4}, "plasmonic_quality_−ε1/ε2_at_633_nm": 1.0, "colour_CIELAB": {"L*": 91, "a*": 0, "b*": 0, "C*": 0}, "sunlight_absorbed_by_an_opaque_piece_percent": 21, "daylight_through_a_10_nm_film_percent": 16, "width_of_hyperbolic_range_eV": 0.0, "absorption_of_a_small_sphere_in_water_um2_per_um3": {"400 to 700 nm": 8.5, "700 to 1350 nm": 2.2}, "mean_interband_ε2_from_800_to_2500_nm": 68}, "structure": {"cell": {"a": 3.563, "b": 4.031, "c": 10.577}, "sites": [["Au", "1a", 0, 0, 0], ["Au", "1b", 0, 0.5, 0.1999], ["Au", "1c", 0.5, 0, 0.4852], ["Au", "1d", 0.5, 0.5, 0.6767], ["Ga", "1a", 0, 0, 0.7276], ["Ga", "1b", 0, 0.5, 0.4454], ["Ga", "1c", 0.5, 0, 0.2398], ["Sn", "1d", 0.5, 0.5, 0.9343]], "relaxed_in": "r²SCAN", "starting_structure": "a guess, made by putting other elements into another crystal's structure, and relaxing or resizing it with learned potentials"}, "ground_state": {"method": "r²SCAN", "program": "our DFT code", "energy_above_hull_meV_per_atom": 78, "magnetic_order": "none"}, "repeats": [{"of": "a metal's optical spectrum", "report": ["Where the record gives no value, any figure that this repeat has for it isn't a value either.", "Optical spectrum by independent particles, in VASP with r²SCAN, on the structure that r²SCAN relaxed in our DFT code, without local fields or spin–orbit coupling. It takes from our DFT code what the highest bands add to ε₁. The free electrons' damping isn't calculated, but taken as 0.1 eV. VASP smears the transitions by 0.22 eV, against 0.1 in our DFT code, so more of the lowest ones' absorption can show at 0.5 eV. VASP's usual k-meshes left some of the spectrum's values unsettled, so they are all from a denser run.", "The free electrons' plasma energy is 6.59 eV (7.1 along a, 7.2 along b and 5.3 along c). The plasmon is given for light polarised along b, where the crystal conducts best. With the other transitions, the lowest plasmon lies at 12.30 eV, where that polarisation's ε₁ rises through zero and ε₂, with the free electrons' part, is 1.1.", "The transitions between bands give a mean ε₂ of 126 at 0.5 eV, 65 at 1 eV, 24 at 2 eV, 8.6 at 3 eV and 4.4 at 5 eV. For light polarised along b, their ε₂ is already over 1 at 0.3 eV, the lowest energy that is looked at, so no onset is given. A clear window, in which it stays under 1 just above the plasmon, is looked for only where the plasmon lies under 5 eV.", "At 633 nm (1.96 eV) the mean ε is −25 + 26i, so that −ε₁/ε₂ is 0.98, and a flat surface reflects 77%, as a mean over polarisations. By axis, ε is −33 + 23i along a, −30 + 27i along b and −13 + 28i along c. By axis it reflects 83% along a, 80% along b and 68% along c, a contrast of 15 points.", "It reflects 77% at 450 nm, 78% at 550 nm and 77% at 650 nm. In daylight that is a lightness L* of 91, with a* = 0 (red is positive and green negative) and b* = 0 (yellow is positive and blue negative), for a chroma of 0.", "An opaque piece absorbs 21% of sunlight (AM1.5G), and a free film 10 nm thick, with its ε averaged over directions, would pass 15% of daylight.", "A sphere of it in water, far smaller than the wavelength, has a cross-section for absorption, in μm² for each μm³, of 8.6 from 400 to 700 nm and 2.2 from 700 to 1350 nm, as means over photon energy. It has no strong, clear peak between 0.5 and 5 eV, but rises to 122 by 5 eV. The sphere's plasmon needs ε₁ near −3.5 and a small ε₂.", "From 800 to 2500 nm the transitions between bands give a mean ε₂ of 70. Within that range their ε₂ is 126 at 0.5 eV, 86 at 0.75 eV, 65 at 1 eV, 54 at 1.25 eV and 39 at 1.5 eV.", "Between 0.3 and 8 eV, ε₁ has opposite signs for two polarisations over no range that is 0.05 eV wide, so it isn't hyperbolic.", "These values are from the mean of the spectra on several k-meshes, whose plasma energies are 6.6, 6.6 and 6.6 eV."]}], "notes_on_the_results": {"notes": ["The free electrons' plasma energy is 6.59 eV (7.0 along a, 7.3 along b and 5.2 along c). The plasmon is given for light polarised along b, where the crystal conducts best. With the transitions between bands, the lowest plasmon lies at 12.32 eV, where that polarisation's ε₁ rises through zero and ε₂, with the free electrons' part, is 1.0.", "For light polarised along b, the ε₂ of the transitions between bands is already over 1 at 0.3 eV, the lowest energy that is looked at, so no onset is given. A clear window, in which it stays under 1 just above the plasmon, is looked for only where the plasmon lies under 5 eV.", "At 633 nm, by axis, ε is −33 + 22i along a, −31 + 27i along b and −15 + 27i along c. Depending on the polarisation, it reflects 84% along a, 81% along b and 70% along c, a contrast of 14 points.", "The absorption of a small sphere of it in water has no strong, clear peak between 0.5 and 5 eV, but rises to 120 μm² per μm³ by 5 eV. The sphere's plasmon needs ε₁ near −3.5 and a small ε₂.", "The remaining notes are on the crystal's structure and ground state.", "The crystal's relaxation moved far from the starting structure."]}, "run_times": {"this_property": ["Our DFT code, r²SCAN single point with independent-particle optics (8 atoms, 378 k-points, 189-point k-mesh for the optics, 113 bands, k·p interpolation between the k-points): 2.0 min on 4 vCPUs (AMD EPYC)."]}}